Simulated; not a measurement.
{"formula": "Cu3Fe4(PO4)6", "space_group": "P-1", "property": "band gap and magnetic moments under pressure", "method": {"name": "r²SCAN+U (U = 2.5 eV on Fe), from cells of slightly less and more volume with the shape and atoms relaxed, at 0 K", "program": "dft", "known_error": "In our tests of r²SCAN on nine mostly stiff crystals without moments, the gap's dE/d ln V was on average 1.0 eV from the measured one and its dE/dP 7 meV per GPa, though a soft crystal's error per GPa can be many times that, and those tests say nothing of a magnet's slopes."}, "notes": ["The remaining notes are on the crystal's structure and ground state.", "r²SCAN+U can choose the wrong magnetic order, or give one to a crystal that really has none."], "caution": "Some of these results are doubtful; see the notes after them.", "values": {"gap_slope_with_pressure_meV_per_GPa": null, "gap_slope_with_log_volume_eV": null, "least_direct_gap_slope_with_log_volume_eV": null, "log_moment_slope_with_log_volume": 0.04, "hydrostatic_bulk_modulus_GPa": 113}, "structure": {"cell": {"a": 6.269, "b": 7.871, "c": 9.348, "alpha": 105.53, "beta": 106.68, "gamma": 101.16}, "sites": [["Cu", "1a", 0, 0, 0], ["Cu", "2i", 0.2591, 0.7986, 0.265], ["Fe", "2i", 0.0452, 0.7202, 0.5213], ["Fe", "2i", 0.3879, 0.447, 0.118], ["P", "2i", 0.0945, 0.6012, 0.8343], ["P", "2i", 0.2309, 0.1468, 0.7728], ["P", "2i", 0.4067, 0.2289, 0.3782], ["O", "2i", 0.0219, 0.1983, 0.6743], ["O", "2i", 0.0698, 0.5565, 0.6573], ["O", "2i", 0.1223, 0.528, 0.1587], ["O", "2i", 0.1167, 0.7981, 0.9207], ["O", "2i", 0.2042, 0.9461, 0.7013], ["O", "2i", 0.2272, 0.1924, 0.9455], ["O", "2i", 0.2514, 0.2749, 0.4723], ["O", "2i", 0.2961, 0.0356, 0.2503], ["O", "2i", 0.3093, 0.5437, 0.9162], ["O", "2i", 0.3562, 0.7492, 0.4996], ["O", "2i", 0.4403, 0.3626, 0.288], ["O", "2i", 0.4628, 0.2646, 0.7767]], "relaxed_in": "r²SCAN+U (U = 2.5 eV on Fe)", "starting_structure": "a calculated one from the Open Quantum Materials Database"}, "ground_state": {"method": "r²SCAN+U", "program": "dft", "energy_above_hull_meV_per_atom": 0, "band_gap_eV": 1.02, "magnetic_order": "antiferromagnetic"}, "notes_on_the_results": {"notes": ["With 2% less and more volume (steps of 0.02 in ln V), and the shape and atoms relaxed, in the same magnetic order, the pressure changes by +2.35 and −2.19 GPa, which is a bulk modulus of 113 GPa. Each 1% of volume changes a by 0.18%, b by 0.33% and c by 0.41%, and the angles too.", "The r²SCAN+U gap changes by +5 meV when squeezed and by −19 meV when stretched. Those make no single slope. The squeezed side alone gives a dE/d ln V of −0.23 eV and the stretched side −0.96, and neither counts as a result.", "The least direct gap changes by +6 meV when squeezed and by −22 meV when stretched. Those make no single slope. The squeezed side alone gives a dE/d ln V of −0.31 eV and the stretched side −1.10, and neither counts as a result.", "The integral of the spin density's size, which is 0.59 μB per atom, changes by −0.07% when squeezed and by +0.09% when stretched, so d ln m/d ln V is 0.04.", "The remaining notes are on the crystal's structure and ground state.", "The crystal has moments on Cu, which has no U, and in our tests on such compounds the gap in r²SCAN+U was typically a third of HSE06's."]}, "run_times": {"this_property": ["r²SCAN+U relaxation in a fixed cell, 11 runs (74 atoms, 60 k-points, spin-polarised): from 2.6 min (2 steps) to 5.9 min (6 steps) on 16 vCPUs (AMD EPYC), summing to 45 min.", "r²SCAN+U single point with band energies, 3 runs (74 atoms, 60 k-points, spin-polarised): from 1.9 min to 2.4 min (both of those: bands at 30 k-points) on 16 vCPUs (AMD EPYC), summing to 6.3 min.", "Together these used 14 vCPU-hours."]}}